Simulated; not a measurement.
{"formula": "Sm3BeCrS7", "space_group": "P6_3", "property": "altermagnetism and spin splitting", "method": {"name": "r²SCAN", "program": "our DFT code", "known_error": "Its classing of a given order agreed with a second analysis for all 137 antiferromagnets in our tests, and r²SCAN overstated the largest splitting by 40% in the one metal that we set against photoemission (Yang et al., arXiv:2405.12575)."}, "notes": ["These values belong to the calculated collinear order, which may well not be the real one, and another order would have others.", "A mean splitting is over a k-mesh with points where symmetry allows no splitting, which in our tests made it typically 5% too low, and can hide most of a small one.", "The class leaves out the moments of the 4f electrons that are held in the core, and so holds only while those have no order of their own.", "The remaining notes are on the crystal's structure and ground state.", "Sm is calculated as trivalent, with its 4f electrons held in the core, so their moment and levels are left out. Its PAW file is pslibrary's, regenerated with an added f projector that was set by agreement with VASP.", "Sm's empty 4f level may really lie below the conduction band, and narrow the gap.", "r²SCAN can choose the wrong magnetic order, or give one to a crystal that really has none."], "caution": "Some of these results are doubtful; see the notes after them.", "structure": {"cell": {"a": 9.753, "c": 6.05}, "sites": [["Sm", "6c", 0.1538, 0.3934, 0], ["Be", "2b", "1/3", "2/3", 0.413], ["Cr", "2a", 0, 0, 0.322], ["S", "2b", "1/3", "2/3", 0.7608], ["S", "6c", 0.0906, 0.223, 0.5779], ["S", "6c", 0.1032, 0.58, 0.2832]], "relaxed_in": "r²SCAN", "starting_structure": "a calculated one from the Materials Project"}, "values": {"is_altermagnet_without_4f_moments": true, "largest_spin_moment_within_a_sphere_without_4f_moments_μB": 2.64, "wave_type": "g", "mean_splitting_in_the_top_1_eV_of_filled_states_eV": 0.015, "mean_splitting_in_the_bottom_1_eV_of_empty_states_eV": 0.017, "largest_splitting_in_those_filled_states_eV": 0.069, "is_clearly_below_other_sorts_of_order": false, "best_other_order_less_best_altermagnet_meV_per_magnetic_atom": 0.1}, "ground_state": {"method": "r²SCAN", "program": "our DFT code", "energy_above_hull_meV_per_atom": 34, "magnetic_order_without_4f_moments": "antiferromagnetic"}, "notes_on_the_results": {"notes": ["In the calculated order, spins are opposed in all of the Cr–Cr pairs at 3.03 Å. The real crystal's pattern can be another.", "It is an altermagnet, of g-wave type. No translation or inversion takes one spin's atoms to the other's, but a sixfold screw rotation does. So the two spins' bands are split, with a sign that changes across four surfaces through Γ. Of the orders that were searched, the best that isn't an altermagnet lies within 0.5 meV per Cr of it, which is too close to rank. That compares the best order of each sort on the structure and k-points of the search's rougher runs, and so leaves out what each gains by relaxing. The two oppose about the same shares of the near pairs of spins, so a list of orders by those shares may show them as one. An order that alternates from cell to cell is no altermagnet. For each of the 3 distinct ways to double the cell, the one that is most like this order was also run, with no atom moved from this order's own relaxed structure. The lowest of those, which alternates across the (100) planes, lies within 0.5 meV per Cr of it, which is too close to rank. The energy that is given for the best other order counts the lowest of the doubled cells too.", "The splittings leave out spin–orbit coupling, and are between each band and the same band of the other spin at its k-point. The largest splitting found in the top 1 eV of the filled states is 0.069 eV, between −0.96 and −0.89 eV from the valence top, at a point near k = (0.3, 0.2, 0.36). Bands are paired in order of energy, which understates a splitting where they cross. Here k is in the reciprocal axes of the conventional cell.", "The remaining notes are on the crystal's structure and ground state.", "Without a U, the gap in r²SCAN of a compound with moments on an open d shell can be several times too narrow."]}, "run_times": {"this_property": ["Our DFT code, r²SCAN single point, 4 runs (spin-polarised): from 28 s (24 atoms, 96 k-points) to 2.0 min (48 atoms, 48 k-points) on 16 vCPUs (AMD EPYC), summing to 5.1 min."]}}